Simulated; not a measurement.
{"formula": "CuGaS2", "space_group": "I-42d", "property": "how the gap and the moments change with volume and pressure", "method": {"name": "a calculation under pressure, starting from the crystal as relaxed in PBE", "program": "our DFT code", "run_in": "PBE", "as_run": ["Our DFT code calculated the response to pressure, in PBE."], "in_general": "The crystal is held at 2% less and more volume, or 1% if its gap is narrow, with its shape and atoms relaxed, in the ground state's own method and magnetic order. The gap is that method's own, and not a hybrid's. No slope counts where the two sides differ widely, as when another band edge or spin state takes over. Our DFT code or VASP gives each cell's forces, stress, moments and levels. Our DFT code relaxes the atoms, and our own scripts do so for VASP, whose stress they correct for its cutoff. They also choose the cells and take differences."}, "notes": ["Our DFT code calculated the response to pressure, in PBE."], "values": {"gap's_slope_with_the_logarithm_of_the_volume_in_eV": -4.85, "gap's_slope_with_pressure_in_meV_per_GPa": 64.1, "least_direct_gap's_slope_with_the_logarithm_of_the_volume_in_eV": -4.85, "growth_of_the_moments_for_1%_more_volume_in_%": null, "bulk_modulus_under_hydrostatic_pressure_in_GPa": 76}, "structure": {"cell": {"a": 5.37, "c": 10.638}, "sites": [["Cu", "4a", 0, 0, 0], ["Ga", "4b", 0, 0, 0.5], ["S", "8d", 0.248, 0.25, 0.125]], "relaxed_in": "PBE", "starting_structure": "a measured one from the Crystallography Open Database"}, "notes_on_the_results": {"notes": ["Under pressure: with 2% less and more volume (steps of 0.02 in ln V), and the shape and atoms relaxed, the pressure changes by +1.58 and −1.44 GPa, which is a bulk modulus of 75.6 GPa. Each 1% of volume changes a by 0.34% and c by 0.32%.", "The PBE gap changes by +98 meV when squeezed and by −96 meV when stretched, so dE/d ln V is −4.85 eV and dE/dP is 64.1 meV per GPa.", "The gap stays direct, so the least direct gap has the same slope."]}, "run_times": {"this_calculation": ["Our DFT code, PBE relaxation in a fixed cell, 5 runs (8 atoms, 245 k-points): from 13 s (2 steps) to 37 s (3 steps) on 4 vCPUs (Intel Xeon), summing to 1.9 min.", "Our DFT code, PBE single point with band energies, 3 runs (8 atoms, 147 k-points, bands at 40 k-points): 10 to 12 s each on 4 vCPUs (Intel Xeon), summing to 34 s.", "Together these used 9.7 vCPU-minutes."]}}